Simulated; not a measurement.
{"series": "Ions by the loss of X from SiHFX, in the gas", "what_changes": "the ligand X", "about": "These values are gathered from the members' own records, and the series may have further members that aren't given here. A pair of members is compared in the methods that have both. The methods disagree on it if two put it in opposite orders, each by more than any stated margin, and it's otherwise too close to tell if one is within that margin. Signs are counted likewise. A percentage is null where the mean size is within the margin. Agreement between methods doesn't show that they're right.", "quantities": [{"quantity": "the threshold at 0 K of dissociative attachment, with the electron on what is lost, in eV", "methods_and_checks": ["A threshold is the least energy that an electron has to bring for the parts at rest, with no barrier or resonance calculated, and a negative one means that the step gives out energy. Single points in PySCF, in a triple-zeta basis with diffuse functions (quadruple zeta for CCSD(T)), on ωB97X-D3(BJ) structures, with a shared spin–orbit shift and, unless the value is vertical, zero-point energy. A member may never have been made. Each ion has the lowest form that any start reached. Other isomers weren't searched for, and may lie lower. Thresholds of attachment aren't checked against measurements."], "members": [{"member": "e⁻ + SiHFCl → SiHF + Cl⁻ (X = Cl)", "ωB97M-V": -0.32, "PBE0-D3(BJ)": 0.05, "r²SCAN-D4": 0.18, "B2GP-PLYP-D3(BJ)": -0.11, "CCSD(T)": -0.2}, {"member": "e⁻ + SiHFBr → SiHF + Br⁻ (X = Br)", "ωB97M-V": -0.75, "PBE0-D3(BJ)": -0.37, "r²SCAN-D4": -0.25, "B2GP-PLYP-D3(BJ)": -0.53, "CCSD(T)": -0.67}, {"member": "e⁻ + SiHFI → SiHF + I⁻ (X = I)", "ωB97M-V": -1.23, "PBE0-D3(BJ)": -0.82, "r²SCAN-D4": -0.73, "B2GP-PLYP-D3(BJ)": -0.96, "CCSD(T)": -1.14}], "agreement": {"margin": 0.05, "all methods": {"on_each_member's_sign": {"agree": 2, "disagree": 1}, "on_each_pair's_order": {"agree": 3, "disagree": 0}}, "PBE0-D3(BJ) against ωB97M-V": {"on_each_member's_sign": {"agree": 2, "disagree": 0, "too_close_to_tell": 1}, "on_each_pair's_order": {"agree": 3, "disagree": 0}, "mean_difference": 0.387, "mean_absolute_difference_as_percent_of_the_mean_size": 50.4, "mean_absolute_difference_in_changes_between_members_as_percent_of_their_mean_size": 4.4}, "r²SCAN-D4 against ωB97M-V": {"on_each_member's_sign": {"agree": 2, "disagree": 1}, "on_each_pair's_order": {"agree": 3, "disagree": 0}, "mean_difference": 0.5, "mean_absolute_difference_as_percent_of_the_mean_size": 65.2, "mean_absolute_difference_in_changes_between_members_as_percent_of_their_mean_size": 0.0}, "B2GP-PLYP-D3(BJ) against ωB97M-V": {"on_each_member's_sign": {"agree": 3, "disagree": 0}, "on_each_pair's_order": {"agree": 3, "disagree": 0}, "mean_difference": 0.233, "mean_absolute_difference_as_percent_of_the_mean_size": 30.4, "mean_absolute_difference_in_changes_between_members_as_percent_of_their_mean_size": 6.6}, "CCSD(T) against ωB97M-V": {"on_each_member's_sign": {"agree": 3, "disagree": 0}, "on_each_pair's_order": {"agree": 3, "disagree": 0}, "mean_difference": 0.0967, "mean_absolute_difference_as_percent_of_the_mean_size": 12.6, "mean_absolute_difference_in_changes_between_members_as_percent_of_their_mean_size": 4.4}}}, {"quantity": "the threshold at 0 K of dissociative ionisation, in eV", "methods_and_checks": ["A threshold is the least energy that an electron has to bring for the parts at rest, with no barrier or resonance calculated, and a negative one means that the step gives out energy. Single points in PySCF, in a triple-zeta basis with diffuse functions (quadruple zeta for CCSD(T)), on ωB97X-D3(BJ) structures, with a shared spin–orbit shift and, unless the value is vertical, zero-point energy. A member may never have been made. Each ion has the lowest form that any start reached. Other isomers weren't searched for, and may lie lower. The check that follows covers only the members that are marked as within it. On 16 measured thresholds of dissociative ionisation (of halomethanes, three hydrides and three carbonyls), ωB97M-V is off by a mean of 0.25 eV (2.1%), which passes the limit of 3% that was set beforehand, as do its trends."], "members": [{"member": "e⁻ + SiHFCl → SiHF⁺ + Cl + 2 e⁻ (X = Cl)", "ωB97M-V": 12.71, "PBE0-D3(BJ)": 12.89, "r²SCAN-D4": 12.96, "B2GP-PLYP-D3(BJ)": 12.72, "CCSD(T)": 12.81}, {"member": "e⁻ + SiHFBr → SiHF⁺ + Br + 2 e⁻ (X = Br)", "ωB97M-V": 11.93, "PBE0-D3(BJ)": 12.21, "r²SCAN-D4": 12.28, "B2GP-PLYP-D3(BJ)": 12.03, "CCSD(T)": 12.08}, {"member": "e⁻ + SiHFI → SiHF⁺ + I + 2 e⁻ (X = I)", "ωB97M-V": 11.14, "PBE0-D3(BJ)": 11.47, "r²SCAN-D4": 11.49, "B2GP-PLYP-D3(BJ)": 11.28, "CCSD(T)": 11.29}], "agreement": {"margin": 0.05, "all methods": {"on_each_member's_sign": {"agree": 3, "disagree": 0}, "on_each_pair's_order": {"agree": 3, "disagree": 0}}, "PBE0-D3(BJ) against ωB97M-V": {"on_each_member's_sign": {"agree": 3, "disagree": 0}, "on_each_pair's_order": {"agree": 3, "disagree": 0}, "mean_difference": 0.263, "mean_absolute_difference_as_percent_of_the_mean_size": 2.2, "mean_absolute_difference_in_changes_between_members_as_percent_of_their_mean_size": 9.6}, "r²SCAN-D4 against ωB97M-V": {"on_each_member's_sign": {"agree": 3, "disagree": 0}, "on_each_pair's_order": {"agree": 3, "disagree": 0}, "mean_difference": 0.317, "mean_absolute_difference_as_percent_of_the_mean_size": 2.7, "mean_absolute_difference_in_changes_between_members_as_percent_of_their_mean_size": 6.4}, "B2GP-PLYP-D3(BJ) against ωB97M-V": {"on_each_member's_sign": {"agree": 3, "disagree": 0}, "on_each_pair's_order": {"agree": 3, "disagree": 0}, "mean_difference": 0.0833, "mean_absolute_difference_as_percent_of_the_mean_size": 0.7, "mean_absolute_difference_in_changes_between_members_as_percent_of_their_mean_size": 8.3}, "CCSD(T) against ωB97M-V": {"on_each_member's_sign": {"agree": 3, "disagree": 0}, "on_each_pair's_order": {"agree": 3, "disagree": 0}, "mean_difference": 0.133, "mean_absolute_difference_as_percent_of_the_mean_size": 1.1, "mean_absolute_difference_in_changes_between_members_as_percent_of_their_mean_size": 3.2}}}, {"quantity": "the threshold at 0 K of dissociative attachment, with the electron on what remains, in eV", "methods_and_checks": ["A threshold is the least energy that an electron has to bring for the parts at rest, with no barrier or resonance calculated, and a negative one means that the step gives out energy. Single points in PySCF, in a triple-zeta basis with diffuse functions (quadruple zeta for CCSD(T)), on ωB97X-D3(BJ) structures, with a shared spin–orbit shift and, unless the value is vertical, zero-point energy. A member may never have been made. Each ion has the lowest form that any start reached. Other isomers weren't searched for, and may lie lower. Thresholds of attachment aren't checked against measurements."], "members": [{"member": "e⁻ + SiHFCl → SiHF⁻ + Cl (X = Cl)", "ωB97M-V": 2.65, "PBE0-D3(BJ)": 2.69, "r²SCAN-D4": 2.78, "B2GP-PLYP-D3(BJ)": 2.72, "CCSD(T)": 2.64}, {"member": "e⁻ + SiHFBr → SiHF⁻ + Br (X = Br)", "ωB97M-V": 1.86, "PBE0-D3(BJ)": 2.01, "r²SCAN-D4": 2.1, "B2GP-PLYP-D3(BJ)": 2.03, "CCSD(T)": 1.91}, {"member": "e⁻ + SiHFI → SiHF⁻ + I (X = I)", "ωB97M-V": 1.07, "PBE0-D3(BJ)": 1.27, "r²SCAN-D4": 1.31, "B2GP-PLYP-D3(BJ)": 1.27, "CCSD(T)": 1.11}], "agreement": {"margin": 0.05, "all methods": {"on_each_member's_sign": {"agree": 3, "disagree": 0}, "on_each_pair's_order": {"agree": 3, "disagree": 0}}, "PBE0-D3(BJ) against ωB97M-V": {"on_each_member's_sign": {"agree": 3, "disagree": 0}, "on_each_pair's_order": {"agree": 3, "disagree": 0}, "mean_difference": 0.13, "mean_absolute_difference_as_percent_of_the_mean_size": 7.0, "mean_absolute_difference_in_changes_between_members_as_percent_of_their_mean_size": 10.1}, "r²SCAN-D4 against ωB97M-V": {"on_each_member's_sign": {"agree": 3, "disagree": 0}, "on_each_pair's_order": {"agree": 3, "disagree": 0}, "mean_difference": 0.203, "mean_absolute_difference_as_percent_of_the_mean_size": 10.9, "mean_absolute_difference_in_changes_between_members_as_percent_of_their_mean_size": 7.0}, "B2GP-PLYP-D3(BJ) against ωB97M-V": {"on_each_member's_sign": {"agree": 3, "disagree": 0}, "on_each_pair's_order": {"agree": 3, "disagree": 0}, "mean_difference": 0.147, "mean_absolute_difference_as_percent_of_the_mean_size": 7.9, "mean_absolute_difference_in_changes_between_members_as_percent_of_their_mean_size": 8.2}, "CCSD(T) against ωB97M-V": {"on_each_member's_sign": {"agree": 3, "disagree": 0}, "on_each_pair's_order": {"agree": 3, "disagree": 0}, "mean_difference": 0.0267, "mean_absolute_difference_as_percent_of_the_mean_size": 1.8, "mean_absolute_difference_in_changes_between_members_as_percent_of_their_mean_size": 3.8}}}]}